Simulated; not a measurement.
{"formula": "Ni4GeSi3", "space_group": "P2_1/m", "property": "vacancy", "of": {"defect": "Si vacancy", "site": ["Si", "2e", 0.183, 0.25, 0.7939], "charge": 0}, "method": {"name": "r²SCAN supercell, relaxed in a fixed cell", "program": "dft", "known_error": "In 25 pure metals the vacancy's energy was 0.3 eV from the measured one on average and up to 1.1 eV off; no alloy or metallic compound was checked, and of magnetic compounds only two oxides, whose O vacancies were 0.3 and 0.9 eV too high."}, "notes": ["It is in a supercell of 96 atoms that repeats every 10.4 Å.", "In the compound the chemical potential of Si is at most its element's, and wherever it is lower, the vacancy costs less by as much.", "An element's sites are numbered in the order in which the structure lists them."], "structure": {"cell": {"a": 5.175, "b": 3.358, "c": 11.275, "beta": 90.07}, "sites": [["Ni", "2e", 0.0057, 0.25, 0.0925], ["Ni", "2e", 0.0125, 0.25, 0.592], ["Ni", "2e", 0.4964, 0.25, 0.6533], ["Ni", "2e", 0.5126, 0.25, 0.1521], ["Ge", "2e", 0.1838, 0.25, 0.2921], ["Si", "2e", 0.183, 0.25, 0.7939], ["Si", "2e", 0.6801, 0.25, 0.9586], ["Si", "2e", 0.6818, 0.25, 0.4604]], "relaxed_in": "r²SCAN", "starting_structure": "an ordered model of a disordered alloy, made by putting other elements into a structure from the Materials Project or the Crystallography Open Database and relaxing it with the learned potential PET-OMat"}, "values": {"formation_energy_with_its_atom_put_in_its_element_eV": 1.57, "the_same_with_no_atom_moved_eV": 1.95, "element_as": "Si (space group Fd-3m)", "change_of_net_moment_muB": 0.0}, "ground_state": {"method": "r²SCAN", "program": "dft", "energy_above_hull_meV_per_atom": 23, "magnetic_order": "none"}, "notes_on_the_results": {"notes": ["Of the sites that DFT relaxed, the cheapest is Si1.", "Relaxing moves the nearest atoms: 6 Ni by up to 0.10 Å outwards; 2 Ge by 0.15 Å inwards on average.", "A learned potential (PET-OMat) gave DFT its first guesses, and found no other low minimum by pushing the atoms around this vacancy. Also relaxed: Si2, 0.23 eV higher (its largest move is Si's 0.11 Å); Si3 from its first guess, 0.32 eV higher (its largest move is Ge's 0.10 Å); Si3 from a pushed guess, 1.10 eV higher (its largest move is Ni's 1.84 Å and its shortest new contact is Ni–Ni at 2.34 Å). That comparison is only on the relaxation's coarser k-points."]}, "run_times": {"this_property": ["The learned potential PET-OMat, relaxations of a supercell with a vacancy (95 atoms, 3 defect positions): 2.1 min on 16 vCPUs (AMD EPYC).", "r²SCAN relaxation in a fixed cell, 5 runs (3×3×3 k-mesh): from 2.4 min (95 atoms, 4 steps) to 5.3 min (95 atoms, 5 steps) on 16 vCPUs (AMD EPYC), summing to 18 min.", "r²SCAN single point, 13 runs: from 26 s (16 atoms, 864 k-points) to 6.9 min (95 atoms, 144 k-points) on 16 vCPUs (AMD EPYC), summing to 49 min.", "r²SCAN single point (16 atoms, 162 k-points): 23 s on 4 vCPUs (AMD EPYC).", "Together these used 18 vCPU-hours.", "Its runs, timed or not, include those on the perfect crystal, but not any shared ones behind its element's energy."]}}